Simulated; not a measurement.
{"formula": "MgFe2O4", "space_group": "Imma", "property": "relaxed structure and ground state", "method": {"name": "LAK", "program": "VASP 6.6.1", "in_general": "The crystal is relaxed with density functional theory in VASP, a plane-wave PAW code, using LAK, a meta-GGA functional, with spin. DFT starts from a learned potential's guess (PET-MAD or PET-OMat) where that lies near the starting structure, and from the starting structure too where the guess goes far. A few collinear magnetic orders are tried wherever a moment survives, and the relaxation keeps the starting symmetry unless such an order lowers it. All this is at 0 K, for perfectly ordered crystals, without zero-point energy, spin–orbit coupling, a Hubbard U or long-range dispersion forces. VASP gives the energies, forces and stresses, and our own optimiser moves the atoms and the cell, with the stress corrected for the finite cutoff.", "caveats": ["The real crystal is a cubic spinel that is mostly inverse, with Mg and Fe mixed on the octahedral sites. This is an ordered model of the wholly inverse one, in Imma, whose a and b axes lie at 45° to the cube's."]}, "structure": {"cell": {"a": 5.937, "b": 5.956, "c": 8.383}, "sites": [["Mg", "4a", 0, 0, 0], ["Fe", "4c", 0.25, 0.25, 0.25], ["Fe", "4e", 0, 0.25, 0.6203], ["O", "8h", 0, 0.0129, 0.2481], ["O", "8i", 0.2403, 0.25, 0.0119]], "relaxed_in": "LAK", "starting_structure": "a guess, made by putting its elements into the structure of NiFe2O4 from the Materials Project", "before_relaxation": {"space_group": "Imma", "cell": {"a": 5.936, "b": 5.939, "c": 8.341}, "sites": [["Mg", "4a", 0, 0, 0], ["Fe", "4c", 0.25, 0.25, 0.25], ["Fe", "4e", 0, 0.25, 0.6225], ["O", "8h", 0, 0.0135, 0.2477], ["O", "8i", 0.2404, 0.25, 0.0084]]}}, "values": {"volume_Å3_per_atom": 10.59, "density_g_per_cm3": 4.48, "formation_energy_eV_per_atom": -2.205, "band_gap_eV": 1.18, "least_direct_gap_eV": 1.68, "magnetic_order": "ferrimagnetic", "net_spin_moment_μB_per_formula_unit": 0.0, "largest_atomic_spin_moment_μB": 3.9}, "notes_on_the_results": {"notes": ["Relaxed MgFe₂O₄: space group Imma, 14 atoms in the primitive cell, 10.59 Å³ per atom, 4.48 g/cm³", "Neighbours: Mg has 6 O (4 at 2.06 and 2 at 2.08 Å) [MgO₆ octahedron, angles 86 to 94°]. Fe1 has 6 O (2 at 2.00 and 4 at 2.05 Å) [FeO₆ octahedron]. Fe2 has 4 O (2 at 1.90 and 2 at 1.92 Å) [FeO₄ tetrahedron]. O1 has 3 Fe (1 at 1.92 and 2 at 2.05 Å) and 1 Mg at 2.08 Å. O2 has 2 Fe at 1.90 and 2.00 Å and 2 Mg at 2.06 Å. The shortest Fe–Fe distance is 2.97 Å, Mg–Fe 2.97 Å and Mg–Mg 2.98 Å.", "Formation energy: −2.205 eV per atom, from hcp Mg (space group P6_3/mmc), ferromagnetic bcc Fe (space group Im-3m) and O₂ molecules.", "Magnetism: ferrimagnetic, with no net moment. Spins are parallel out to 2.97 Å, and opposed in all of the Fe1–Fe2 pairs at 3.44 Å and in all at 3.50 Å. The moments within atomic spheres, whose radii are about 0.4 of each atom's shortest bond and so grow with it, are Fe1 3.90, Fe2 −3.73, O1 0.05, O2 −0.06 μB.", "This is the lowest state found from 13 collinear starts. On the structure relaxed from parallel spins, rougher runs with fewer k-points give the states these energies in meV per Fe, by the share of pairs that are opposed: this order (none of Fe1–Fe1 at 2.99 Å, all of Fe1–Fe2 at 3.46 Å, all at 3.52 Å and none of Fe2–Fe2 at 3.60 Å), −240; none of Fe1–Fe1 at 2.99 Å, all of Fe1–Fe2 at 3.46 Å, half at 3.52 Å and half of Fe2–Fe2 at 3.60 Å, −182; none of Fe1–Fe1 at 2.99 Å, none of Fe1–Fe2 at 3.46 Å, all at 3.52 Å and all of Fe2–Fe2 at 3.60 Å, −158; all of Fe1–Fe1 at 2.99 Å, half of Fe1–Fe2 at 3.46 Å, half at 3.52 Å and none of Fe2–Fe2 at 3.60 Å, −134; parallel, 0. With each relaxed and with the full k-points, this state lies 258 meV per Fe below parallel spins. The list leaves out further states, from −132 up.", "Band gap (LAK): 1.18 eV, from the top of the valence bands at Γ in the spin of the positive moments to the bottom of the conduction bands at Γ in the other. The least direct gap within one spin is 1.68 eV, at Γ."]}, "run_times": {"this_calculation": ["The learned potential PET-OMat, first guess at the structure, which DFT may not use (14 atoms): 10 s on 4 vCPUs (AMD EPYC).", "VASP, LAK single point, 11 runs (light settings): from 4.4 min (14 atoms, 3×3×3 k-mesh, spin-polarised) to 20 min (28 atoms, 36 k-points, spin-polarised) on 4 vCPUs, summing to 1.9 h.", "VASP, LAK single point, 7 runs (spin-polarised): from 4.4 min (14 atoms, 5×5×5 k-mesh) to 10 min (28 atoms, 32 k-points, light settings) on 16 vCPUs, summing to 48 min.", "The learned potential PET-OMat, finite-difference Hessian to precondition DFT's relaxation, 2 runs (14 atoms): 9 to 10 s each on 4 vCPUs (AMD EPYC).", "VASP, LAK relaxation, 2 runs (14 atoms, spin-polarised): 8.7 min (3×3×3 k-mesh, 4 steps) and 9.0 min (4×4×4 k-mesh, 3 steps) on 16 vCPUs (Intel Xeon).", "VASP, LAK single point with band energies (14 atoms, 5×5×5 k-mesh, bands at 97 k-points, spin-polarised): 10 min on 16 vCPUs (AMD EPYC).", "Together these used 28 vCPU-hours."]}}